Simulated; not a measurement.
{"formula": "Sc2Cu3Si", "space_group": "P6_3/mmc", "property": "optical response and colour of a metal", "method": {"name": "r²SCAN", "program": "dft", "known_error": "In our tests on 21 metals, its reflectance near 633 nm missed the measured one by 4 percentage points in the median, but by 19 to 28 in copper, TiN and AuAl₂, and in an earlier test by 38 in VN."}, "notes": ["The spectrum is that of independent particles, without local fields or spin–orbit coupling. The free electrons' damping isn't calculated, but taken as 0.1 eV. The transitions between bands are smeared by 0.1 eV, and their lifetimes, which would smooth peaks and dips, are left out.", "A reflectance is a flat surface's at normal incidence, and the colour is that of its mirror reflection in daylight. They and ε are means over polarisations. The film is free-standing and has that mean ε, and the sunlight is AM1.5G. The sphere is far smaller than the wavelength, and a value for a range is a mean over photon energy. The dip is the lowest clear local minimum from 390 to 750 nm, and its place is only rough.", "r²SCAN puts the filled d bands of Cu too high, so any transitions from them begin too low, in a true metal by some tenths of an eV.", "The lowest plasmon is taken as the first energy at which ε₁ rises through zero with an ε₂ under 2, or under 5 if that zero is sharp. The strongest peak of energy loss can lie far higher. Over 8 eV ε₁ often grazes zero, so the plasmon can be many eV wide, and another zero could have counted. Its energy hasn't been tested against measurement."], "values": {"unscreened_plasma_energy_of_free_electrons_eV": 2.99, "least_unscreened_plasma_energy_over_polarisations_eV": 2.87, "polarisation_of_plasmon_and_onset": "along c", "lowest_plasmon_eV": 15.33, "interband_onset_eV": null, "reflectance_percent": {"450 nm": 53, "550 nm": 51, "633 nm": 55, "650 nm": 54}, "permittivity_at_633_nm": {"ε1": 0.86, "ε2": 22}, "dip_in_reflectance": {"wavelength_nm": 520, "reflectance_percent": 45}, "interband_ε2": {"0.5 eV": 61, "0.75 eV": 68, "1 eV": 36, "1.25 eV": 25, "1.5 eV": 20, "2 eV": 21, "3 eV": 11, "5 eV": 8.5}, "colour_CIELAB": {"L*": 77, "a*": 6, "b*": -1, "C*": 6}, "sunlight_absorbed_by_an_opaque_piece_percent": 44, "daylight_through_a_10_nm_film_percent": 27, "width_of_hyperbolic_range_eV": 0.0, "absorption_of_a_small_sphere_in_water_um2_per_um3": {"400 to 700 nm": 17, "700 to 1350 nm": 6.2}, "mean_interband_ε2_from_800_to_2500_nm": 43}, "structure": {"cell": {"a": 5.078, "c": 7.897}, "sites": [["Sc", "4f", "1/3", "2/3", 0.0508], ["Cu", "6h", 0.8316, 0.6632, 0.25], ["Si", "2a", 0, 0, 0]], "relaxed_in": "r²SCAN", "starting_structure": "a calculated one from the Alexandria database"}, "ground_state": {"method": "r²SCAN", "program": "dft", "energy_above_hull_meV_per_atom": 8, "magnetic_order": "none"}, "notes_on_the_results": {"notes": ["The free electrons' plasma energy is 2.99 eV (2.9 across c and 3.2 along c). The plasmon is given for light polarised along c, where the crystal conducts best. That polarisation's ε₁ first rises through zero at 0.43 eV, but with an ε₂ of 81 that is too damped to count as a plasmon. The lowest zero that is sharp, or has little loss, is the plasmon at 15.33 eV.", "Up to 8 eV, the mean ε₂ of the transitions between bands has local peaks of 76 at 0.6 eV and 11 at 4.5 eV. For light polarised along c, the ε₂ of the transitions between bands is already over 1 at 0.3 eV, the lowest energy that is looked at, so no onset is given. A clear window, in which it stays under 1 just above the plasmon, is looked for only where the plasmon lies under 5 eV.", "At 633 nm, by axis, ε is −0.90 + 21i across c and 4.4 + 25i along c.", "Between 0.5 and 5 eV, a small sphere of it in water absorbs with its most prominent peak at 3.84 eV, where its cross-section for each volume is 46 μm² per μm³ and ε is −1.1 + 6.9i for the polarisation that absorbs most. By 5 eV that cross-section has risen further, to 55. The sphere's plasmon needs ε₁ near −3.5 and a small ε₂.", "From 3.04 eV to 3.40 eV, ε₁ is negative for one polarisation and positive for another, and that is the widest of several such stretches. But to count as hyperbolic it has to be larger in size than ε₂ in both, and no such range is 0.05 eV wide. Within that stretch it comes nearest at 3.08 eV, where ε is 0.16 + 11i across c and −2.5 + 12i along c."]}, "run_times": {"this_property": ["r²SCAN single point with independent-particle optics (12 atoms, 486 k-points, 75 empty bands, k·p interpolation between the k-points): 41 min on 4 vCPUs (AMD EPYC)."]}}